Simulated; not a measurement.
{"material": "InP₃ on SiGe(110)", "family": "metallic compounds on silicon and germanium", "design": {"semiconductor": "SiGe", "face": "(110)", "contact": "InP3"}, "name": "InP₃ on SiGe(110)", "semiconductor": "SiGe", "semiconductor_face": "(110)", "contact": "InP3", "contact_structure": "relaxed from COD 1536650", "contact_space_group": "R-3m", "spin": "none, so any magnetic order is left out", "terminating_element": null, "segregated_element": null, "method": "Periodic cells of alternating semiconductor and contact, each with two interfaces and its own orientation of the contact, which takes the strain. The learned potential PET-MAD chose each cell's endings and arrangement. Our DFT code then relaxed all but the semiconductor's middle in r²SCAN (PAW, 480 eV). A barrier joins r²SCAN's Fermi level to the bulk's HSE06 band edges through the electrostatic potential in that middle, with spin–orbit coupling in the valence edge. It and the interface energy are means of the cell's two interfaces. The interface energy is against the bulk semiconductor and the strained contact, whose strain energy is the learned potential's, at the chemical potentials given, which are in the middle of any range that is left free, and against the pure element for any added atoms. That with no reservoir has each cell at the potentials that favour it least, of those that the two crystals allow. A relaxation has settled once its forces are under 0.12 eV/Å and the next step promises under 0.03 eV, or once they are under 0.35 eV/Å and two steps have gained under 0.03 eV.", "check_against_measurements": {"summary": "This method failed its comparison with measurements on such contacts. Against published barriers of 12 compound contacts on Si and Ge, half of them sputtered nitrides and most with one reading, it was 0.30 eV off (root mean square). The difference between two contacts was 0.36 eV off, which is worse than the 0.26 eV of predicting none, and had the right sign in only 7 of 18 pairs that differ by 0.2 eV or more. Three of the nitrides, including the worst miss, had an amorphous layer at the interface, which the calculation lacks, but it fails without them too. SiGe and interface energies are unchecked. So these values are this method's, and aren't known to be a real contact's.", "properties": {}}, "notes": ["every interface is clean and at 0 K; the search lets the outer 3 to 4 Å of each crystal mix, which for a reactive metal can take up most or all of the contact, as that may be only 11 Å thick", "the search is short and can miss the lowest arrangement, and the barriers have no image lowering or band bending", "the k-mesh is shifted to leave out the zone's centre, so states at a band's very edge aren't sampled; a negative barrier means that the Fermi level lies in the band, and its size is rough", "VASP supplied the band edges' small steps from the k-mesh to the true extrema, and the spin–orbit shift", "SiGe is an ordered crystal, which stands for the alloy with equal parts"], "caution": "Some of these results are doubtful; see the notes after them.", "electron_barrier_eV": 0.73, "hole_barrier_eV": 0.31, "hse06_band_gap_eV": 1.03, "interface_energy_J_per_m2": 0.61, "interface_energy_with_no_reservoir_J_per_m2": 0.64, "values_are": "means over the cells", "cells_without_a_result": 0, "barrier_standard_error_eV": 0.1, "barrier_standard_error_is": "from these cells' scatter", "chemical_potentials_against_the_elements_eV": {"Si": 0.01, "Ge": 0.01, "In": -0.3, "P": -0.09}, "cells": [{"contact_face": "(11-20)", "contact_strains_percent": [4.8, -4.8], "area_angstrom2": 43.5, "formula": "Ge26In8P20Si26", "electron_barrier_eV": 0.95, "hole_barrier_eV": 0.08, "interface_energy_J_per_m2": 0.44, "k_mesh": [6, 4, 1], "largest_force_eV_per_angstrom": 0.052, "relaxation_settled": true, "thickest_mixed_layer_angstrom": 0.0, "contact_atoms": 28, "contact_atoms_over_3.6_angstrom_from_the_semiconductors": 20, "structure_from_the_learned_potential": {"lattice_angstrom": [[0.0, 5.545, 0.0], [-7.841, 0.0, 0.0], [-3.948, -0.02, 39.078]], "species": ["P", "P", "P", "P", "In", "In", "P", "P", "Si", "Ge", "Si", "Ge", "Ge", "Si", "Ge", "Si", "Si", "Si", "Ge", "Ge", "Si", "Si", "Ge", "Ge", "Si", "Si", "Ge", "Ge", "Si", "Si", "Ge", "Ge", "Si", "Si", "Ge", "Ge", "Si", "Si", "Ge", "Ge", "Si", "Si", "Ge", "Ge", "Si", "Si", "Ge", "Ge", "Ge", "Ge", "Si", "Si", "Si", "Ge", "Si", "Ge", "Ge", "Si", "Ge", "Si", "P", "P", "In", "In", "P", "P", "P", "P", "P", "In", "In", "P", "P", "P", "P", "P", "P", "In", "In", "P"], "cartesian_positions_angstrom": [[-4.753, 4.552, -16.084], [-4.928, 2.333, -16.079], [-0.846, 4.562, -15.417], [-0.994, 2.35, -15.396], [-3.174, 5.102, -14.098], [-6.503, 1.806, -14.078], [-7.108, 4.811, -13.916], [-2.57, 2.092, -13.884], [-1.996, 2.8, -11.8], [-7.81, 4.131, -11.758], [-5.861, 2.755, -11.729], [-3.93, 4.194, -11.719], [-1.949, 1.384, -9.844], [-7.837, 5.565, -9.836], [-5.86, 1.378, -9.782], [-3.912, 5.555, -9.784], [-1.952, 2.771, -7.87], [-5.88, 2.781, -7.837], [0.002, 4.166, -7.868], [-3.909, 4.157, -7.834], [-3.916, 0.004, -5.879], [0.0, -0.002, -5.891], [-5.88, 1.386, -5.881], [-1.954, 1.39, -5.893], [-1.96, 2.772, -3.921], [-5.881, 2.772, -3.921], [-3.921, 4.158, -3.921], [0.0, 4.158, -3.921], [0.0, 0.0, -1.96], [-3.921, 0.0, -1.96], [-1.96, 1.386, -1.96], [-5.881, 1.386, -1.96], [-5.881, 2.772, 0.0], [-1.96, 2.772, 0.0], [0.0, 4.158, 0.0], [-3.921, 4.158, 0.0], [-3.921, 0.0, 1.96], [0.0, 0.0, 1.96], [-5.881, 1.386, 1.96], [-1.96, 1.386, 1.96], [-1.96, 2.772, 3.921], [-5.881, 2.772, 3.921], [-3.921, 4.158, 3.921], [0.0, 4.158, 3.921], [-0.006, -0.003, 5.891], [-3.922, 0.003, 5.879], [-1.96, 1.389, 5.893], [-5.885, 1.385, 5.88], [-3.919, 4.154, 7.833], [-0.008, 4.163, 7.867], [-5.89, 2.778, 7.838], [-1.962, 2.767, 7.871], [-3.926, 5.549, 9.784], [-5.876, 1.372, 9.781], [-7.852, 5.559, 9.835], [-1.964, 1.378, 9.844], [-3.949, 4.182, 11.717], [-5.879, 2.744, 11.73], [-7.826, 4.121, 11.754], [-2.012, 2.792, 11.802], [-2.591, 2.083, 13.882], [-7.129, 4.799, 13.912], [-6.528, 1.795, 14.077], [-3.196, 5.093, 14.096], [-1.017, 2.337, 15.396], [-0.867, 4.55, 15.412], [-4.776, 4.54, 16.081], [-4.954, 2.321, 16.08], [-3.302, 4.714, 17.723], [-2.684, 1.848, 17.637], [-7.047, 5.004, 17.647], [-6.433, 2.144, 17.718], [-4.965, 2.317, 19.372], [-4.769, 4.537, 19.375], [-0.852, 4.539, 19.701], [-1.046, 2.32, 19.705], [-7.227, 4.713, 21.352], [-6.605, 1.849, 21.435], [-3.13, 5.002, 21.432], [-2.513, 2.142, 21.358]]}, "structure_relaxed_in_r2scan": {"lattice_angstrom": [[0.0, 5.545, 0.0], [-7.841, 0.0, 0.0], [-3.94, -0.022, 39.056]], "species": ["P", "P", "P", "P", "In", "In", "P", "P", "Si", "Ge", "Si", "Ge", "Ge", "Si", "Ge", "Si", "Si", "Si", "Ge", "Ge", "Si", "Si", "Ge", "Ge", "Si", "Si", "Ge", "Ge", "Si", "Si", "Ge", "Ge", "Si", "Si", "Ge", "Ge", "Si", "Si", "Ge", "Ge", "Si", "Si", "Ge", "Ge", "Si", "Si", "Ge", "Ge", "Ge", "Ge", "Si", "Si", "Si", "Ge", "Si", "Ge", "Ge", "Si", "Ge", "Si", "P", "P", "In", "In", "P", "P", "P", "P", "P", "In", "In", "P", "P", "P", "P", "P", "P", "In", "In", "P"], "cartesian_positions_angstrom": [[-4.748, 4.564, -16.089], [-4.958, 2.337, -16.086], [-0.814, 4.57, -15.42], [-1.033, 2.348, -15.407], [-3.177, 5.115, -14.084], [-6.515, 1.794, -14.067], [-7.081, 4.802, -13.916], [-2.601, 2.113, -13.892], [-1.987, 2.786, -11.797], [-7.81, 4.136, -11.757], [-5.865, 2.74, -11.736], [-3.922, 4.19, -11.722], [-1.95, 1.376, -9.84], [-7.831, 5.567, -9.824], [-5.858, 1.384, -9.777], [-3.917, 5.547, -9.77], [-1.952, 2.77, -7.87], [-5.877, 2.777, -7.833], [0.003, 4.161, -7.865], [-3.912, 4.154, -7.828], [-3.913, 0.002, -5.877], [0.001, -0.004, -5.891], [-5.88, 1.385, -5.879], [-1.953, 1.391, -5.894], [-1.96, 2.772, -3.921], [-5.881, 2.772, -3.921], [-3.921, 4.158, -3.921], [0.0, 4.158, -3.921], [0.0, 0.0, -1.96], [-3.921, 0.0, -1.96], [-1.96, 1.386, -1.96], [-5.881, 1.386, -1.96], [-5.881, 2.772, 0.0], [-1.96, 2.772, 0.0], [0.0, 4.158, 0.0], [-3.921, 4.158, 0.0], [-3.921, 0.0, 1.96], [0.0, 0.0, 1.96], [-5.881, 1.386, 1.96], [-1.96, 1.386, 1.96], [-1.96, 2.772, 3.921], [-5.881, 2.772, 3.921], [-3.921, 4.158, 3.921], [0.0, 4.158, 3.921], [-0.004, -0.006, 5.892], [-3.918, 0.0, 5.878], [-1.958, 1.389, 5.893], [-5.886, 1.383, 5.878], [-3.921, 4.15, 7.827], [-0.006, 4.156, 7.865], [-5.886, 2.773, 7.833], [-1.962, 2.766, 7.87], [-3.93, 5.542, 9.77], [-5.871, 1.378, 9.777], [-7.844, 5.561, 9.824], [-1.963, 1.37, 9.84], [-3.939, 4.183, 11.721], [-5.881, 2.731, 11.737], [-7.826, 4.128, 11.757], [-2.004, 2.778, 11.797], [-2.622, 2.103, 13.891], [-7.101, 4.791, 13.918], [-6.535, 1.783, 14.068], [-3.198, 5.104, 14.087], [-1.054, 2.337, 15.407], [-0.834, 4.559, 15.421], [-4.768, 4.547, 16.093], [-4.977, 2.32, 16.088], [-3.284, 4.738, 17.724], [-2.688, 1.87, 17.611], [-7.053, 5.002, 17.619], [-6.456, 2.129, 17.722], [-5.002, 2.308, 19.384], [-4.739, 4.56, 19.384], [-0.817, 4.557, 19.677], [-1.081, 2.306, 19.674], [-7.204, 4.737, 21.337], [-6.608, 1.867, 21.447], [-3.131, 4.998, 21.441], [-2.536, 2.124, 21.336]]}}, {"contact_face": "(01-12)", "contact_strains_percent": [4.8, 1.3], "area_angstrom2": 43.5, "formula": "Ge26In6P18Si27", "electron_barrier_eV": 0.82, "hole_barrier_eV": 0.22, "interface_energy_J_per_m2": 0.51, "rough_electron_barriers_at_the_semiconductors_upper_and_lower_faces_from_the_field_in_its_middle_eV": [0.5, 1.14], "k_mesh": [6, 4, 1], "largest_force_eV_per_angstrom": 0.084, "relaxation_settled": true, "thickest_mixed_layer_angstrom": 0.0, "contact_atoms": 24, "contact_atoms_over_3.6_angstrom_from_the_semiconductors": 17, "structure_from_the_learned_potential": {"lattice_angstrom": [[0.0, 5.545, 0.0], [-7.841, 0.0, 0.0], [1.591, 2.307, 38.416]], "species": ["P", "In", "In", "P", "P", "Si", "Ge", "Si", "Si", "Ge", "Si", "Ge", "Ge", "Si", "Si", "Si", "Ge", "Ge", "Si", "Si", "Ge", "Ge", "Si", "Si", "Ge", "Ge", "Si", "Si", "Ge", "Ge", "Si", "Si", "Ge", "Ge", "Si", "Si", "Ge", "Ge", "Si", "Si", "Ge", "Ge", "Si", "Si", "Ge", "Ge", "Ge", "Ge", "Si", "Si", "Si", "Ge", "Ge", "Si", "Ge", "Si", "Si", "Ge", "P", "P", "P", "P", "In", "P", "In", "P", "P", "P", "P", "P", "In", "In", "P", "P", "P", "P", "P"], "cartesian_positions_angstrom": [[-7.836, 3.768, -15.595], [-3.924, 3.759, -15.399], [-7.834, 0.278, -13.996], [-5.616, 1.698, -13.828], [-2.203, 1.699, -13.828], [-3.91, 0.208, -13.58], [0.011, 4.173, -11.858], [-5.844, 2.8, -11.84], [-1.978, 2.799, -11.838], [-3.91, 4.242, -11.696], [-7.834, 5.507, -9.862], [-5.884, 1.392, -9.854], [-1.941, 1.392, -9.853], [-3.914, 5.572, -9.746], [-5.89, 2.772, -7.873], [-1.942, 2.772, -7.873], [-7.835, 4.18, -7.853], [-3.914, 4.148, -7.822], [-3.918, 0.003, -5.876], [0.002, 0.003, -5.882], [-5.879, 1.392, -5.895], [-1.954, 1.392, -5.895], [-1.96, 2.772, -3.921], [-5.881, 2.772, -3.921], [-3.921, 4.158, -3.921], [0.0, 4.158, -3.921], [0.0, 0.0, -1.96], [-3.921, 0.0, -1.96], [-1.96, 1.386, -1.96], [-5.881, 1.386, -1.96], [-5.881, 2.772, 0.0], [-1.96, 2.772, 0.0], [0.0, 4.158, 0.0], [-3.921, 4.158, 0.0], [-3.921, 0.0, 1.96], [0.0, 0.0, 1.96], [-5.881, 1.386, 1.96], [-1.96, 1.386, 1.96], [-1.96, 2.772, 3.921], [-5.881, 2.772, 3.921], [-3.921, 4.158, 3.921], [0.0, 4.158, 3.921], [-0.005, -0.008, 5.878], [-3.924, 0.008, 5.886], [-1.965, 1.387, 5.892], [-5.881, 1.389, 5.888], [-0.012, 4.116, 7.818], [-3.917, 4.197, 7.87], [-5.846, 2.78, 7.853], [-2.006, 2.765, 7.869], [-0.02, 0.131, 9.622], [-5.847, 1.358, 9.792], [-2.015, 1.392, 9.857], [-3.926, 5.425, 9.953], [-7.817, 4.315, 11.494], [-6.108, 2.661, 11.781], [-1.744, 2.742, 11.852], [-3.993, 3.931, 11.986], [-7.788, 1.949, 13.226], [-4.329, 0.122, 13.538], [-0.055, 5.355, 13.628], [-6.043, 5.159, 14.822], [-2.416, 5.173, 15.327], [-2.295, 2.515, 15.62], [-6.307, 2.569, 15.667], [-0.675, 2.444, 17.134], [-3.988, 2.425, 17.068], [-4.034, 0.266, 17.524], [-0.641, 0.264, 17.502], [-2.331, 0.161, 18.941], [-6.267, 5.645, 19.171], [-2.331, 3.046, 19.464], [-6.259, 3.006, 19.666], [-4.502, 2.941, 21.032], [-0.165, 2.944, 21.045], [-0.11, 0.778, 21.437], [-4.547, 0.776, 21.431]]}, "structure_relaxed_in_r2scan": {"lattice_angstrom": [[0.0, 5.545, 0.0], [-7.841, 0.0, 0.0], [1.592, 2.329, 38.376]], "species": ["P", "In", "In", "P", "P", "Si", "Ge", "Si", "Si", "Ge", "Si", "Ge", "Ge", "Si", "Si", "Si", "Ge", "Ge", "Si", "Si", "Ge", "Ge", "Si", "Si", "Ge", "Ge", "Si", "Si", "Ge", "Ge", "Si", "Si", "Ge", "Ge", "Si", "Si", "Ge", "Ge", "Si", "Si", "Ge", "Ge", "Si", "Si", "Ge", "Ge", "Ge", "Ge", "Si", "Si", "Si", "Ge", "Ge", "Si", "Ge", "Si", "Si", "Ge", "P", "P", "P", "P", "In", "P", "In", "P", "P", "P", "P", "P", "In", "In", "P", "P", "P", "P", "P"], "cartesian_positions_angstrom": [[-7.835, 3.765, -15.538], [-3.924, 3.694, -15.346], [-7.834, 0.288, -13.954], [-5.629, 1.689, -13.829], [-2.198, 1.687, -13.829], [-3.914, 0.198, -13.602], [0.007, 4.18, -11.846], [-5.842, 2.8, -11.826], [-1.986, 2.799, -11.828], [-3.914, 4.245, -11.694], [-7.836, 5.518, -9.847], [-5.887, 1.394, -9.851], [-1.943, 1.395, -9.851], [-3.915, 5.58, -9.74], [-5.89, 2.778, -7.872], [-1.944, 2.778, -7.872], [-7.837, 4.18, -7.849], [-3.917, 4.153, -7.824], [-3.918, 0.002, -5.877], [0.002, 0.003, -5.882], [-5.88, 1.393, -5.896], [-1.956, 1.393, -5.896], [-1.96, 2.772, -3.921], [-5.881, 2.772, -3.921], [-3.921, 4.158, -3.921], [0.0, 4.158, -3.921], [0.0, 0.0, -1.96], [-3.921, 0.0, -1.96], [-1.96, 1.386, -1.96], [-5.881, 1.386, -1.96], [-5.881, 2.772, 0.0], [-1.96, 2.772, 0.0], [0.0, 4.158, 0.0], [-3.921, 4.158, 0.0], [-3.921, 0.0, 1.96], [0.0, 0.0, 1.96], [-5.881, 1.386, 1.96], [-1.96, 1.386, 1.96], [-1.96, 2.772, 3.921], [-5.881, 2.772, 3.921], [-3.921, 4.158, 3.921], [0.0, 4.158, 3.921], [-0.003, -0.017, 5.878], [-3.922, 0.006, 5.881], [-1.963, 1.383, 5.892], [-5.883, 1.385, 5.887], [-0.011, 4.103, 7.816], [-3.915, 4.188, 7.856], [-5.84, 2.772, 7.848], [-2.009, 2.757, 7.868], [-0.009, 0.12, 9.615], [-5.83, 1.344, 9.782], [-2.012, 1.377, 9.858], [-3.917, 5.394, 9.941], [-7.798, 4.322, 11.499], [-6.099, 2.647, 11.761], [-1.709, 2.74, 11.84], [-3.982, 3.918, 12.007], [-7.767, 1.957, 13.259], [-4.322, 0.12, 13.522], [-0.054, 5.376, 13.648], [-6.042, 5.18, 14.817], [-2.422, 5.202, 15.362], [-2.323, 2.545, 15.579], [-6.33, 2.673, 15.76], [-0.723, 2.471, 17.112], [-4.02, 2.44, 17.032], [-4.051, 0.261, 17.514], [-0.655, 0.27, 17.495], [-2.341, 0.18, 18.917], [-6.267, 5.654, 19.244], [-2.318, 3.094, 19.578], [-6.255, 3.014, 19.591], [-4.523, 2.951, 21.01], [-0.131, 2.957, 21.026], [-0.098, 0.772, 21.437], [-4.557, 0.764, 21.422]]}}, {"contact_face": "(10-11)", "contact_strains_percent": [2.9, -5.8], "area_angstrom2": 87.0, "formula": "Ge55In15P43Si56", "electron_barrier_eV": 0.61, "hole_barrier_eV": 0.42, "interface_energy_J_per_m2": 0.69, "k_mesh": [6, 2, 1], "largest_force_eV_per_angstrom": 0.033, "relaxation_settled": true, "thickest_mixed_layer_angstrom": 0.3, "contact_atoms": 58, "contact_atoms_over_3.6_angstrom_from_the_semiconductors": 37, "structure_from_the_learned_potential": {"lattice_angstrom": [[0.0, 5.545, 0.0], [-15.682, 0.0, 0.0], [-6.797, 2.66, 41.173]], "species": ["In", "P", "P", "In", "P", "In", "P", "In", "In", "P", "In", "P", "P", "P", "P", "Si", "Si", "Ge", "Ge", "P", "Ge", "Si", "Si", "Ge", "Si", "Ge", "Si", "Si", "Ge", "Ge", "Si", "Si", "Si", "Ge", "Ge", "Si", "Si", "Ge", "Ge", "Si", "Si", "Si", "Si", "Ge", "Ge", "Ge", "Ge", "Si", "Si", "Si", "Si", "Ge", "Ge", "Ge", "Ge", "Si", "Si", "Si", "Si", "Ge", "Ge", "Ge", "Ge", "Si", "Si", "Si", "Si", "Ge", "Ge", "Ge", "Ge", "Si", "Si", "Si", "Si", "Ge", "Ge", "Ge", "Ge", "Si", "Si", "Si", "Si", "Ge", "Ge", "Ge", "Ge", "Si", "Si", "Si", "Si", "Ge", "Ge", "Ge", "Ge", "Ge", "Ge", "Si", "Ge", "Si", "Ge", "Si", "Si", "Si", "Ge", "Ge", "Si", "Si", "Ge", "Si", "Ge", "Si", "Ge", "Ge", "Si", "Si", "Ge", "Si", "Ge", "Ge", "Si", "Ge", "Si", "Ge", "Si", "Ge", "Si", "P", "P", "P", "P", "P", "P", "P", "In", "P", "P", "In", "In", "P", "P", "In", "In", "In", "P", "P", "P", "P", "P", "P", "P", "In", "In", "In", "P", "P", "P", "P", "P", "P", "P", "P", "P", "P", "P", "P", "P", "P", "P"], "cartesian_positions_angstrom": [[-8.405, 1.998, -16.738], [-5.982, 4.904, -16.846], [-0.971, 5.119, -16.31], [-13.871, 2.438, -16.325], [-11.259, 5.145, -16.438], [-3.362, 2.284, -16.655], [-7.708, 1.354, -14.193], [-0.19, 0.259, -13.849], [-4.132, 5.618, -13.872], [-13.654, 1.609, -13.82], [-11.475, 0.11, -13.887], [-2.205, 1.855, -13.734], [-7.154, 4.81, -14.042], [-5.73, 2.212, -13.75], [-9.706, 2.018, -13.672], [-2.043, 2.81, -11.766], [-13.736, 2.797, -11.899], [-0.05, 4.146, -11.819], [-11.747, 4.152, -11.765], [-3.917, 4.189, -11.622], [-7.806, 4.209, -11.774], [-9.76, 2.845, -11.636], [-5.804, 2.884, -11.627], [-1.959, 1.378, -9.825], [0.006, 5.53, -9.864], [-13.727, 1.4, -9.896], [-3.895, 5.514, -9.769], [-11.777, 5.546, -9.829], [-5.832, 1.381, -9.774], [-9.806, 1.385, -9.756], [-7.823, 0.068, -9.834], [-1.941, 2.752, -7.85], [-13.727, 2.769, -7.899], [0.005, 4.17, -7.871], [-11.774, 4.173, -7.851], [-5.87, 2.77, -7.823], [-9.806, 2.792, -7.826], [-3.899, 4.131, -7.813], [-7.828, 4.167, -7.883], [-11.77, 0.007, -5.884], [-7.842, -0.006, -5.897], [-3.911, 0.005, -5.877], [0.01, -0.008, -5.89], [-13.724, 1.4, -5.906], [-9.8, 1.388, -5.878], [-5.881, 1.378, -5.872], [-1.944, 1.38, -5.879], [-9.802, 2.772, -3.921], [-5.881, 2.772, -3.921], [-1.96, 2.772, -3.921], [-13.722, 2.772, -3.921], [-11.762, 4.158, -3.921], [-7.841, 4.158, -3.921], [-3.921, 4.158, -3.921], [0.0, 4.158, -3.921], [-7.841, 0.0, -1.96], [-3.921, 0.0, -1.96], [0.0, 0.0, -1.96], [-11.762, 0.0, -1.96], [-9.802, 1.386, -1.96], [-5.881, 1.386, -1.96], [-1.96, 1.386, -1.96], [-13.722, 1.386, -1.96], [-5.881, 2.772, 0.0], [-1.96, 2.772, 0.0], [-13.722, 2.772, 0.0], [-9.802, 2.772, 0.0], [-7.841, 4.158, 0.0], [-3.921, 4.158, 0.0], [0.0, 4.158, 0.0], [-11.762, 4.158, 0.0], [-3.921, 0.0, 1.96], [0.0, 0.0, 1.96], [-11.762, 0.0, 1.96], [-7.841, 0.0, 1.96], [-5.881, 1.386, 1.96], [-1.96, 1.386, 1.96], [-13.722, 1.386, 1.96], [-9.802, 1.386, 1.96], [-1.96, 2.772, 3.921], [-13.722, 2.772, 3.921], [-9.802, 2.772, 3.921], [-5.881, 2.772, 3.921], [-3.921, 4.158, 3.921], [0.0, 4.158, 3.921], [-11.762, 4.158, 3.921], [-7.841, 4.158, 3.921], [-0.004, 0.0, 5.88], [-11.758, -0.003, 5.889], [-7.847, -0.006, 5.897], [-3.931, -0.001, 5.882], [-1.965, 1.381, 5.881], [-13.718, 1.381, 5.872], [-9.8, 1.39, 5.896], [-5.891, 1.385, 5.883], [-15.686, 4.147, 7.834], [-3.935, 4.148, 7.838], [-13.721, 2.772, 7.822], [-11.755, 4.167, 7.865], [-1.973, 2.768, 7.842], [-7.852, 4.166, 7.881], [-5.896, 2.761, 7.851], [-9.803, 2.776, 7.869], [-0.024, 5.527, 9.797], [-13.726, 1.369, 9.764], [-1.972, 1.356, 9.788], [-3.921, 5.507, 9.815], [-11.743, 5.577, 9.825], [-5.898, 1.353, 9.803], [-7.871, 5.549, 9.865], [-9.8, 1.447, 9.877], [-13.737, 2.859, 11.629], [-0.057, 4.084, 11.72], [-3.895, 4.021, 11.713], [-5.902, 2.78, 11.724], [-1.957, 2.614, 11.826], [-11.791, 4.249, 11.823], [-9.82, 2.871, 11.86], [-7.83, 4.222, 11.885], [-13.877, 1.51, 13.523], [-15.586, 5.413, 13.686], [-5.719, 1.391, 13.625], [-3.942, 5.339, 13.669], [-1.935, 1.136, 13.763], [-11.898, 0.174, 13.755], [-9.835, 1.469, 13.807], [-7.787, 0.147, 13.84], [-14.683, 2.356, 15.591], [-14.678, 4.539, 15.658], [-5.016, 2.268, 15.727], [-12.409, 4.86, 15.774], [-4.493, 4.45, 15.753], [-7.643, 4.81, 15.917], [-9.865, 2.379, 16.012], [-2.393, 1.641, 16.308], [-9.798, 4.551, 16.304], [-2.36, 4.452, 16.426], [-12.388, 1.807, 16.622], [-7.366, 1.739, 16.815], [-2.226, 4.3, 18.616], [-1.942, 2.108, 18.896], [-9.84, 4.823, 18.995], [-4.691, 4.88, 19.485], [-15.179, 4.847, 18.744], [-12.248, 2.119, 19.155], [-6.951, 2.093, 19.347], [-15.41, 1.988, 19.05], [-12.501, 4.287, 19.314], [-10.054, 1.949, 19.384], [-4.811, 1.904, 19.183], [-7.226, 4.242, 19.523], [-2.198, 1.648, 21.668], [-12.67, 1.488, 21.788], [-7.383, 1.573, 22.078], [-4.576, 4.419, 22.093], [-15.154, 4.324, 21.528], [-9.839, 4.366, 21.772], [-2.385, 4.532, 22.155], [-12.96, 4.481, 21.552], [-7.648, 4.476, 21.947], [-4.76, 2.216, 22.324], [-15.265, 2.135, 21.263], [-10.025, 2.156, 21.602], [-2.152, 4.444, 24.342], [-12.674, 4.125, 23.888], [-7.557, 4.344, 24.306], [-4.58, 2.152, 24.536], [-14.844, 1.634, 25.064], [-10.019, 2.017, 24.962]]}, "structure_relaxed_in_r2scan": {"lattice_angstrom": [[0.0, 5.545, 0.0], [-15.682, 0.0, 0.0], [-6.757, 2.618, 41.105]], "species": ["In", "P", "P", "In", "P", "In", "P", "In", "In", "P", "In", "P", "P", "P", "P", "Si", "Si", "Ge", "Ge", "P", "Ge", "Si", "Si", "Ge", "Si", "Ge", "Si", "Si", "Ge", "Ge", "Si", "Si", "Si", "Ge", "Ge", "Si", "Si", "Ge", "Ge", "Si", "Si", "Si", "Si", "Ge", "Ge", "Ge", "Ge", "Si", "Si", "Si", "Si", "Ge", "Ge", "Ge", "Ge", "Si", "Si", "Si", "Si", "Ge", "Ge", "Ge", "Ge", "Si", "Si", "Si", "Si", "Ge", "Ge", "Ge", "Ge", "Si", "Si", "Si", "Si", "Ge", "Ge", "Ge", "Ge", "Si", "Si", "Si", "Si", "Ge", "Ge", "Ge", "Ge", "Si", "Si", "Si", "Si", "Ge", "Ge", "Ge", "Ge", "Ge", "Ge", "Si", "Ge", "Si", "Ge", "Si", "Si", "Si", "Ge", "Ge", "Si", "Si", "Ge", "Si", "Ge", "Si", "Ge", "Ge", "Si", "Si", "Ge", "Si", "Ge", "Ge", "Si", "Ge", "Si", "Ge", "Si", "Ge", "Si", "P", "P", "P", "P", "P", "P", "P", "In", "P", "P", "In", "In", "P", "P", "In", "In", "In", "P", "P", "P", "P", "P", "P", "P", "In", "In", "In", "P", "P", "P", "P", "P", "P", "P", "P", "P", "P", "P", "P", "P", "P", "P"], "cartesian_positions_angstrom": [[-8.412, 2.007, -16.732], [-5.968, 4.881, -16.821], [-1.004, 5.13, -16.306], [-13.883, 2.426, -16.276], [-11.262, 5.12, -16.415], [-3.404, 2.313, -16.737], [-7.741, 1.372, -14.208], [-0.226, 0.22, -13.836], [-4.089, 5.636, -13.816], [-13.684, 1.572, -13.796], [-11.462, 0.145, -13.861], [-2.198, 1.876, -13.721], [-7.201, 4.844, -14.035], [-5.722, 2.173, -13.752], [-9.733, 2.089, -13.687], [-2.055, 2.791, -11.732], [-13.749, 2.791, -11.877], [-0.07, 4.14, -11.791], [-11.761, 4.164, -11.757], [-3.928, 4.173, -11.607], [-7.811, 4.191, -11.74], [-9.783, 2.836, -11.616], [-5.804, 2.852, -11.634], [-1.967, 1.369, -9.805], [0.009, 5.535, -9.841], [-13.73, 1.406, -9.88], [-3.906, 5.506, -9.748], [-11.788, 5.547, -9.809], [-5.844, 1.375, -9.763], [-9.815, 1.375, -9.747], [-7.832, 0.063, -9.811], [-1.946, 2.754, -7.837], [-13.73, 2.772, -7.883], [0.001, 4.172, -7.858], [-11.778, 4.171, -7.842], [-5.871, 2.766, -7.814], [-9.812, 2.788, -7.823], [-3.908, 4.129, -7.799], [-7.832, 4.155, -7.873], [-11.769, 0.005, -5.88], [-7.844, -0.006, -5.893], [-3.913, 0.006, -5.871], [0.006, -0.007, -5.883], [-13.726, 1.397, -5.9], [-9.803, 1.388, -5.876], [-5.885, 1.376, -5.867], [-1.948, 1.382, -5.873], [-9.802, 2.772, -3.921], [-5.881, 2.772, -3.921], [-1.96, 2.772, -3.921], [-13.722, 2.772, -3.921], [-11.762, 4.158, -3.921], [-7.841, 4.158, -3.921], [-3.921, 4.158, -3.921], [0.0, 4.158, -3.921], [-7.841, 0.0, -1.96], [-3.921, 0.0, -1.96], [0.0, 0.0, -1.96], [-11.762, 0.0, -1.96], [-9.802, 1.386, -1.96], [-5.881, 1.386, -1.96], [-1.96, 1.386, -1.96], [-13.722, 1.386, -1.96], [-5.881, 2.772, 0.0], [-1.96, 2.772, 0.0], [-13.722, 2.772, 0.0], [-9.802, 2.772, 0.0], [-7.841, 4.158, 0.0], [-3.921, 4.158, 0.0], [0.0, 4.158, 0.0], [-11.762, 4.158, 0.0], [-3.921, 0.0, 1.96], [0.0, 0.0, 1.96], [-11.762, 0.0, 1.96], [-7.841, 0.0, 1.96], [-5.881, 1.386, 1.96], [-1.96, 1.386, 1.96], [-13.722, 1.386, 1.96], [-9.802, 1.386, 1.96], [-1.96, 2.772, 3.921], [-13.722, 2.772, 3.921], [-9.802, 2.772, 3.921], [-5.881, 2.772, 3.921], [-3.921, 4.158, 3.921], [0.0, 4.158, 3.921], [-11.762, 4.158, 3.921], [-7.841, 4.158, 3.921], [-0.008, 0.003, 5.88], [-11.766, 0.001, 5.882], [-7.849, -0.001, 5.887], [-3.931, 0.003, 5.878], [-1.969, 1.386, 5.879], [-13.726, 1.385, 5.87], [-9.807, 1.389, 5.889], [-5.893, 1.388, 5.877], [-15.694, 4.155, 7.837], [-3.939, 4.155, 7.831], [-13.732, 2.777, 7.817], [-11.766, 4.17, 7.852], [-1.976, 2.776, 7.835], [-7.859, 4.169, 7.86], [-5.898, 2.769, 7.839], [-9.811, 2.784, 7.848], [-0.035, 5.535, 9.801], [-13.741, 1.376, 9.754], [-1.979, 1.363, 9.772], [-3.924, 5.522, 9.799], [-11.761, 5.589, 9.801], [-5.903, 1.364, 9.787], [-7.876, 5.567, 9.824], [-9.815, 1.448, 9.842], [-13.74, 2.864, 11.613], [-0.061, 4.092, 11.73], [-3.894, 4.039, 11.694], [-5.907, 2.809, 11.689], [-1.96, 2.622, 11.795], [-11.802, 4.259, 11.787], [-9.834, 2.887, 11.802], [-7.845, 4.236, 11.824], [-13.873, 1.514, 13.511], [-15.58, 5.432, 13.691], [-5.746, 1.413, 13.585], [-3.974, 5.374, 13.633], [-1.946, 1.129, 13.723], [-11.89, 0.176, 13.722], [-9.843, 1.479, 13.733], [-7.809, 0.157, 13.764], [-14.665, 2.39, 15.59], [-14.647, 4.582, 15.699], [-5.035, 2.31, 15.686], [-12.317, 4.898, 15.775], [-4.53, 4.513, 15.738], [-7.619, 4.851, 15.84], [-9.836, 2.413, 15.946], [-2.373, 1.741, 16.222], [-9.776, 4.59, 16.26], [-2.397, 4.465, 16.371], [-12.331, 1.894, 16.547], [-7.367, 1.757, 16.76], [-2.207, 4.304, 18.55], [-1.942, 2.073, 18.83], [-9.734, 4.759, 18.962], [-4.666, 4.829, 19.498], [-15.143, 4.78, 18.683], [-12.211, 2.085, 19.098], [-6.87, 2.061, 19.27], [-15.41, 1.917, 18.992], [-12.475, 4.268, 19.236], [-10.02, 1.905, 19.313], [-4.727, 1.836, 19.222], [-7.11, 4.189, 19.012], [-2.184, 1.578, 21.624], [-12.671, 1.457, 21.721], [-7.328, 1.544, 21.983], [-4.508, 4.359, 22.088], [-15.108, 4.289, 21.48], [-9.705, 4.332, 21.699], [-2.309, 4.498, 22.122], [-12.896, 4.436, 21.523], [-7.521, 4.45, 22.051], [-4.711, 2.151, 22.327], [-15.275, 2.069, 21.196], [-9.968, 2.11, 21.528], [-2.097, 4.398, 24.308], [-12.641, 4.087, 23.863], [-7.548, 4.366, 24.284], [-4.541, 2.088, 24.533], [-14.83, 1.621, 24.98], [-10.006, 1.974, 24.934]]}}, {"contact_face": "(10-11)", "contact_strains_percent": [-1.2, -1.9], "area_angstrom2": 87.0, "formula": "Ge52In15P44Si52", "electron_barrier_eV": 0.53, "hole_barrier_eV": 0.5, "interface_energy_J_per_m2": 0.81, "rough_electron_barriers_at_the_semiconductors_upper_and_lower_faces_from_the_field_in_its_middle_eV": [0.38, 0.68], "k_mesh": [4, 2, 1], "largest_force_eV_per_angstrom": 0.049, "relaxation_settled": true, "thickest_mixed_layer_angstrom": 0.0, "contact_atoms": 59, "contact_atoms_over_3.6_angstrom_from_the_semiconductors": 42, "structure_from_the_learned_potential": {"lattice_angstrom": [[-7.841, 0.0, 0.0], [-3.921, -11.089, 0.0], [-4.502, -1.034, 39.885]], "species": ["P", "In", "P", "P", "In", "In", "In", "In", "P", "P", "In", "P", "P", "P", "P", "P", "Ge", "Si", "Ge", "Si", "Si", "Ge", "Si", "Ge", "Si", "Ge", "Ge", "Si", "Ge", "Si", "Ge", "Si", "Si", "Si", "Ge", "Ge", "Si", "Si", "Ge", "Ge", "Si", "Si", "Si", "Si", "Ge", "Ge", "Ge", "Ge", "Si", "Si", "Si", "Si", "Ge", "Ge", "Ge", "Ge", "Si", "Si", "Si", "Si", "Ge", "Ge", "Ge", "Ge", "Si", "Si", "Si", "Si", "Ge", "Ge", "Ge", "Ge", "Si", "Si", "Si", "Si", "Ge", "Ge", "Ge", "Ge", "Si", "Si", "Si", "Si", "Ge", "Ge", "Ge", "Ge", "Si", "Si", "Si", "Si", "Ge", "Ge", "Ge", "Ge", "Ge", "Ge", "Si", "Ge", "Ge", "Si", "Si", "Si", "Si", "Si", "Ge", "Ge", "Si", "Ge", "Si", "Ge", "Ge", "Ge", "Si", "Si", "Ge", "Si", "Si", "Ge", "P", "P", "P", "P", "P", "P", "In", "In", "P", "P", "P", "In", "P", "P", "P", "In", "P", "In", "P", "In", "P", "P", "P", "P", "P", "In", "In", "In", "P", "P", "P", "P", "P", "P", "P", "P", "P", "P", "P", "P", "P", "P", "P"], "cartesian_positions_angstrom": [[-7.909, -3.799, -17.142], [-3.731, -3.779, -17.031], [-3.959, -7.367, -16.814], [-4.062, -0.077, -16.601], [-7.779, -0.109, -16.531], [-7.687, -7.443, -16.623], [-7.734, -4.173, -14.601], [-3.136, -6.807, -14.335], [-3.717, -4.138, -14.432], [-8.334, -6.564, -14.147], [-3.886, 0.031, -13.947], [-2.039, -2.821, -13.942], [-5.563, -3.016, -13.929], [-5.679, -9.492, -13.747], [-3.94, -10.854, -13.676], [-10.018, -9.521, -13.622], [-7.9, -7.192, -11.904], [-5.834, -8.436, -11.784], [-3.918, -7.038, -11.777], [-1.976, -2.537, -11.74], [-5.785, -2.586, -11.749], [-7.796, -1.244, -11.737], [-9.896, -8.513, -11.607], [-3.902, -1.19, -11.591], [-7.845, -5.603, -10.013], [-1.934, -4.168, -9.937], [-5.897, -4.18, -9.93], [-3.916, -5.534, -9.923], [-5.866, -9.688, -9.737], [-7.84, 0.015, -9.715], [-9.794, -9.755, -9.617], [-7.813, -11.046, -9.624], [-1.952, -2.844, -7.887], [-5.887, -2.829, -7.896], [-7.834, -6.885, -7.923], [-3.914, -6.857, -7.877], [-5.864, -8.258, -7.837], [-9.807, -8.253, -7.795], [-7.847, -1.443, -7.825], [-3.909, -1.457, -7.785], [-7.838, -5.55, -5.908], [-3.922, -5.53, -5.881], [-3.917, -0.005, -5.872], [-0.002, -0.008, -5.888], [-9.8, -9.698, -5.874], [-5.877, -9.69, -5.893], [-5.884, -4.16, -5.891], [-1.953, -4.17, -5.885], [-5.881, -2.772, -3.921], [-1.96, -2.772, -3.921], [-5.881, -8.317, -3.921], [-9.802, -8.317, -3.921], [-7.841, -6.931, -3.921], [-3.921, -6.931, -3.921], [-3.921, -1.386, -3.921], [-7.841, -1.386, -3.921], [-3.921, 0.0, -1.96], [0.0, 0.0, -1.96], [-3.921, -5.545, -1.96], [-7.841, -5.545, -1.96], [-5.881, -4.158, -1.96], [-1.96, -4.158, -1.96], [-5.881, -9.703, -1.96], [-9.802, -9.703, -1.96], [-5.881, -8.317, 0.0], [-9.802, -8.317, 0.0], [-1.96, -2.772, 0.0], [-5.881, -2.772, 0.0], [-3.921, -1.386, 0.0], [-7.841, -1.386, 0.0], [-3.921, -6.931, 0.0], [-7.841, -6.931, 0.0], [-3.921, -5.545, 1.96], [-7.841, -5.545, 1.96], [0.0, 0.0, 1.96], [-3.921, 0.0, 1.96], [-5.881, -9.703, 1.96], [-9.802, -9.703, 1.96], [-1.96, -4.158, 1.96], [-5.881, -4.158, 1.96], [-1.96, -2.772, 3.921], [-5.881, -2.772, 3.921], [-9.802, -8.317, 3.921], [-5.881, -8.317, 3.921], [-3.921, -6.931, 3.921], [-7.841, -6.931, 3.921], [-7.841, -1.386, 3.921], [-3.921, -1.386, 3.921], [-0.008, 0.006, 5.876], [-3.927, -0.003, 5.907], [-7.848, -5.535, 5.866], [-3.92, -5.549, 5.89], [-1.963, -4.134, 5.9], [-5.879, -4.146, 5.884], [-9.807, -9.719, 5.892], [-5.89, -9.71, 5.893], [-7.866, -7.0, 7.76], [-3.938, -6.999, 7.818], [-1.957, -2.711, 7.855], [-3.922, -1.323, 7.935], [-7.833, -1.314, 7.881], [-5.91, -8.382, 7.902], [-5.882, -2.71, 7.825], [-9.815, -8.377, 7.884], [-7.851, -5.56, 9.633], [-3.913, -5.534, 9.69], [-1.973, -4.165, 9.742], [-5.894, -4.214, 9.665], [-7.858, -11.137, 10.039], [-5.883, -9.697, 9.968], [-7.815, 0.042, 9.904], [-9.766, -9.664, 9.957], [-4.136, -1.683, 11.914], [-7.698, -6.815, 11.631], [-2.025, -2.888, 11.778], [-9.778, -8.041, 11.806], [-3.882, -6.608, 11.784], [-5.679, -8.162, 11.853], [-6.193, -3.09, 11.716], [-7.948, -1.47, 11.721], [-7.503, -4.86, 13.006], [-5.312, -9.274, 13.829], [-1.557, -3.966, 13.704], [-3.957, -0.873, 14.241], [-9.579, -8.551, 14.046], [-5.151, -2.716, 14.835], [-3.898, -5.41, 14.297], [-7.446, -1.395, 14.28], [-5.679, 0.482, 14.862], [-3.734, -8.057, 14.866], [-6.588, -5.43, 14.9], [-7.042, -7.921, 15.195], [-1.657, -1.246, 15.735], [-9.493, -10.23, 17.065], [-8.185, -8.474, 17.429], [-3.843, -8.419, 17.581], [-4.085, -4.869, 17.292], [-7.86, -4.828, 17.289], [-7.999, -1.089, 17.738], [-3.937, -1.065, 18.002], [-5.359, -3.032, 16.979], [-1.604, -2.712, 17.411], [-9.555, -6.803, 17.209], [-5.598, -6.431, 17.592], [-1.73, 0.389, 17.281], [-7.76, -8.465, 20.168], [-3.692, -4.772, 19.992], [-7.813, -1.085, 20.403], [-11.496, -8.562, 20.283], [-7.519, -4.724, 20.055], [-3.692, -1.036, 20.563], [-10.034, -6.919, 20.486], [-6.081, -3.09, 20.428], [-2.226, 0.599, 20.784], [-10.033, -10.157, 20.689], [-6.089, -6.415, 20.148], [-2.23, -2.667, 20.728], [-9.948, -6.82, 22.71], [-6.009, -3.172, 22.631], [-2.127, 0.586, 22.993], [-9.922, -10.062, 22.92], [-5.964, -6.48, 22.446], [-2.14, -2.784, 22.918]]}, "structure_relaxed_in_r2scan": {"lattice_angstrom": [[-7.841, 0.0, 0.0], [-3.921, -11.089, 0.0], [-4.475, -1.034, 39.879]], "species": ["P", "In", "P", "P", "In", "In", "In", "In", "P", "P", "In", "P", "P", "P", "P", "P", "Ge", "Si", "Ge", "Si", "Si", "Ge", "Si", "Ge", "Si", "Ge", "Ge", "Si", "Ge", "Si", "Ge", "Si", "Si", "Si", "Ge", "Ge", "Si", "Si", "Ge", "Ge", "Si", "Si", "Si", "Si", "Ge", "Ge", "Ge", "Ge", "Si", "Si", "Si", "Si", "Ge", "Ge", "Ge", "Ge", "Si", "Si", "Si", "Si", "Ge", "Ge", "Ge", "Ge", "Si", "Si", "Si", "Si", "Ge", "Ge", "Ge", "Ge", "Si", "Si", "Si", "Si", "Ge", "Ge", "Ge", "Ge", "Si", "Si", "Si", "Si", "Ge", "Ge", "Ge", "Ge", "Si", "Si", "Si", "Si", "Ge", "Ge", "Ge", "Ge", "Ge", "Ge", "Si", "Ge", "Ge", "Si", "Si", "Si", "Si", "Si", "Ge", "Ge", "Si", "Ge", "Si", "Ge", "Ge", "Ge", "Si", "Si", "Ge", "Si", "Si", "Ge", "P", "P", "P", "P", "P", "P", "In", "In", "P", "P", "P", "In", "P", "P", "P", "In", "P", "In", "P", "In", "P", "P", "P", "P", "P", "In", "In", "In", "P", "P", "P", "P", "P", "P", "P", "P", "P", "P", "P", "P", "P", "P", "P"], "cartesian_positions_angstrom": [[-7.923, -3.821, -17.099], [-3.797, -3.764, -17.006], [-3.966, -7.373, -16.804], [-4.152, -0.096, -16.568], [-7.84, -0.12, -16.49], [-7.735, -7.432, -16.642], [-7.771, -4.166, -14.544], [-3.136, -6.784, -14.319], [-3.743, -4.138, -14.446], [-8.33, -6.579, -14.15], [-3.895, 0.068, -13.892], [-2.072, -2.813, -13.95], [-5.576, -3.004, -13.936], [-5.66, -9.509, -13.742], [-3.925, -10.879, -13.678], [-10.033, -9.514, -13.623], [-7.884, -7.191, -11.893], [-5.82, -8.444, -11.765], [-3.906, -7.028, -11.766], [-1.968, -2.558, -11.738], [-5.79, -2.603, -11.745], [-7.797, -1.249, -11.729], [-9.88, -8.505, -11.604], [-3.9, -1.198, -11.58], [-7.841, -5.598, -9.993], [-1.933, -4.165, -9.924], [-5.895, -4.173, -9.911], [-3.912, -5.533, -9.901], [-5.868, -9.688, -9.725], [-7.836, 0.024, -9.71], [-9.788, -9.75, -9.621], [-7.813, -11.044, -9.61], [-1.946, -2.839, -7.877], [-5.886, -2.821, -7.883], [-7.833, -6.895, -7.914], [-3.912, -6.858, -7.868], [-5.858, -8.257, -7.831], [-9.806, -8.255, -7.795], [-7.847, -1.438, -7.827], [-3.906, -1.458, -7.786], [-7.834, -5.55, -5.904], [-3.919, -5.53, -5.877], [-3.914, -0.009, -5.874], [0.001, -0.006, -5.889], [-9.798, -9.698, -5.876], [-5.876, -9.691, -5.892], [-5.884, -4.159, -5.887], [-1.949, -4.17, -5.881], [-5.881, -2.772, -3.921], [-1.96, -2.772, -3.921], [-5.881, -8.317, -3.921], [-9.802, -8.317, -3.921], [-7.841, -6.931, -3.921], [-3.921, -6.931, -3.921], [-3.921, -1.386, -3.921], [-7.841, -1.386, -3.921], [-3.921, 0.0, -1.96], [0.0, 0.0, -1.96], [-3.921, -5.545, -1.96], [-7.841, -5.545, -1.96], [-5.881, -4.158, -1.96], [-1.96, -4.158, -1.96], [-5.881, -9.703, -1.96], [-9.802, -9.703, -1.96], [-5.881, -8.317, 0.0], [-9.802, -8.317, 0.0], [-1.96, -2.772, 0.0], [-5.881, -2.772, 0.0], [-3.921, -1.386, 0.0], [-7.841, -1.386, 0.0], [-3.921, -6.931, 0.0], [-7.841, -6.931, 0.0], [-3.921, -5.545, 1.96], [-7.841, -5.545, 1.96], [0.0, 0.0, 1.96], [-3.921, 0.0, 1.96], [-5.881, -9.703, 1.96], [-9.802, -9.703, 1.96], [-1.96, -4.158, 1.96], [-5.881, -4.158, 1.96], [-1.96, -2.772, 3.921], [-5.881, -2.772, 3.921], [-9.802, -8.317, 3.921], [-5.881, -8.317, 3.921], [-3.921, -6.931, 3.921], [-7.841, -6.931, 3.921], [-7.841, -1.386, 3.921], [-3.921, -1.386, 3.921], [-0.002, 0.007, 5.871], [-3.916, -0.0, 5.902], [-7.843, -5.53, 5.852], [-3.919, -5.556, 5.886], [-1.966, -4.138, 5.894], [-5.873, -4.146, 5.88], [-9.801, -9.718, 5.885], [-5.883, -9.706, 5.89], [-7.858, -6.989, 7.738], [-3.927, -6.996, 7.817], [-1.947, -2.709, 7.843], [-3.912, -1.326, 7.922], [-7.828, -1.314, 7.864], [-5.903, -8.37, 7.889], [-5.871, -2.706, 7.808], [-9.801, -8.367, 7.87], [-7.836, -5.548, 9.594], [-3.898, -5.544, 9.688], [-1.965, -4.166, 9.722], [-5.87, -4.216, 9.627], [-7.861, -11.126, 10.014], [-5.892, -9.668, 9.964], [-7.82, 0.079, 9.851], [-9.76, -9.643, 9.952], [-4.146, -1.677, 11.916], [-7.694, -6.789, 11.603], [-2.029, -2.881, 11.748], [-9.76, -8.036, 11.813], [-3.86, -6.585, 11.807], [-5.672, -8.131, 11.846], [-6.21, -3.099, 11.678], [-7.952, -1.466, 11.642], [-7.465, -4.841, 12.967], [-5.272, -9.258, 13.814], [-1.488, -3.935, 13.668], [-3.962, -0.975, 14.257], [-9.547, -8.569, 14.057], [-5.191, -2.792, 14.779], [-3.891, -5.433, 14.345], [-7.431, -1.394, 14.187], [-5.634, 0.442, 14.811], [-3.696, -8.075, 14.896], [-6.591, -5.432, 14.883], [-6.98, -7.908, 15.211], [-1.425, -1.058, 15.913], [-9.449, -10.263, 17.02], [-8.181, -8.501, 17.416], [-3.861, -8.45, 17.631], [-4.156, -4.88, 17.306], [-7.879, -4.87, 17.399], [-8.032, -1.112, 17.817], [-4.012, -1.14, 17.986], [-5.429, -3.083, 16.975], [-1.691, -2.664, 17.414], [-9.571, -6.854, 17.124], [-5.605, -6.48, 17.5], [-1.704, 0.457, 17.5], [-7.733, -8.453, 20.184], [-3.752, -4.819, 20.028], [-7.805, -1.093, 20.692], [-11.484, -8.583, 20.306], [-7.531, -4.731, 20.118], [-3.726, -1.048, 20.529], [-10.038, -6.93, 20.452], [-6.122, -3.075, 20.451], [-2.245, 0.571, 20.753], [-10.036, -10.176, 20.721], [-6.082, -6.411, 20.263], [-2.274, -2.69, 20.707], [-9.922, -6.83, 22.663], [-5.997, -3.198, 22.657], [-2.157, 0.583, 22.978], [-9.909, -10.063, 22.959], [-5.99, -6.471, 22.524], [-2.19, -2.795, 22.912]]}}], "notes_on_the_results": {"notes": ["at hole barriers under 0.13 eV the Fermi level is inside r²SCAN's own valence band, whose holes may hold the barrier up", "the search could add or remove atoms at the chemical potentials given, as if from a reservoir, and the interface energy includes what that gained; had the two crystals been their only source, with pure elements left over, the same cells would give 0.64 J/m², or less if those elements reacted in turn"]}, "run_times": ["structure search with the learned potential PET-MAD, 5 runs (77 to 169 atoms): 415 to 846 s each on 16 vCPUs (AMD EPYC, Intel Xeon).", "r²SCAN relaxation in our DFT code, 4 runs (77 to 169 atoms): 33 to 439 s each on 16 vCPUs (AMD EPYC, Intel Xeon).", "r²SCAN single point in our DFT code (80 atoms): 437 s on 16 vCPUs (AMD EPYC).", "r²SCAN single point in our DFT code, 3 runs (77 to 169 atoms): 52 to 241 s each on 16 vCPUs (AMD EPYC, Intel Xeon)."]}